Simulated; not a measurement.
{"formula": "BaAu3In2", "space_group": "Cmcm", "property": "electric field gradients and quadrupole couplings", "method": {"name": "r²SCAN", "program": "dft", "known_error": "These runs use's own PAW data, which differ from the ground state's."}, "notes": ["The gradients are for atoms at rest. Vzz is the tensor's principal value of largest size. A coupling is the size of eQVzz/h, for the isotope's tabulated quadrupole moment Q (Stone, IAEA, INDC(NDS)-0833, 2021). A site's number counts its element's sites in the structure's order.", "Spin–orbit coupling is left out, which can move the gradients at and beside Au and In. In our tests it moved some heavy elements' by next to nothing, and Bi's in Bi₂Se₃ by over half."], "caution": "Some of these results are doubtful; see the notes after them.", "structure": {"cell": {"a": 11.26, "b": 8.628, "c": 6.228}, "sites": [["Ba", "4c", 0, 0.1776, 0.25], ["Au", "4c", 0, 0.5771, 0.25], ["Au", "8g", 0.171, 0.8012, 0.25], ["In", "8e", 0.2986, 0, 0]], "relaxed_in": "r²SCAN", "starting_structure": "a calculated one from the Alexandria database"}, "values": {"sites": {"Ba": {"Vzz_1e21_V_per_m2": -1.72, "asymmetry": 0.49, "isotope": "137Ba", "quadrupole_coupling_size_MHz": 9.81, "highest_NQR_line_MHz": 5.1}, "Au1": {"Vzz_1e21_V_per_m2": -12.3, "asymmetry": 0.28, "Vzz_axis": "along a", "isotope": "197Au", "quadrupole_coupling_size_MHz": 163, "highest_NQR_line_MHz": 82.7}, "Au2": {"Vzz_1e21_V_per_m2": -23.6, "asymmetry": 0.57, "Vzz_axis": "towards a neighbouring Au", "isotope": "197Au", "quadrupole_coupling_size_MHz": 312, "highest_NQR_line_MHz": 164}, "In": {"Vzz_1e21_V_per_m2": 7.6, "asymmetry": 0.38, "isotope": "115In", "quadrupole_coupling_size_MHz": 142, "highest_NQR_line_MHz": 23.4}}}, "ground_state": {"method": "r²SCAN", "program": "dft", "energy_above_hull_meV_per_atom": 29, "magnetic_order": "none"}, "notes_on_the_results": {"notes": ["At Au1, a coarser mesh of k-points changes the gradient by 6%.", "By Löwdin's projections in the DFT code, Au1's d orbitals hold 9.66 electrons, and dxy + dx²−y² − (dxz + dyz)/2 − dz² is +0.07, with z along the axis of Vzz; Au2's d orbitals hold 9.68 electrons, and dxy + dx²−y² − (dxz + dyz)/2 − dz² is +0.06, with z along the axis of Vzz. These counts move charge from anions to cations, so they compare only between sites with like neighbours, and to about 0.03 electron. A positive imbalance makes Vzz more positive, but uneven p orbitals, which aren't counted, often outweigh it.", "The gradient at Au1 and Au2 is less sure than the known error says. Those of linear gold(I) were 11 to 38% too small, and those of square-planar gold(III) up to 1.9 mm/s off, most of all where the measured one is near zero.", "At Ba and In, a coarser mesh of k-points may change the gradient by up to a quarter, or by 0.04 × 10²¹ V/m² where it is small."]}, "run_times": {"this_property": ["r²SCAN single point with electric field gradients (12 atoms, 600 k-points): 72 s on 4 vCPUs (Intel Xeon).", "r²SCAN single point with electric field gradients on a coarser k-mesh as a check (12 atoms, 288 k-points): 62 s on 4 vCPUs (Intel Xeon).", "r²SCAN single point (12 atoms, 288 k-points): 19 s on 16 vCPUs (AMD EPYC).", "Together these used 14 vCPU-minutes."]}}